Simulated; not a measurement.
{"series": "The Al vacancy on ZrAl (CrB type)", "what_changes": "the face", "about": "These values are gathered from the members' own records, and the series may have further members that aren't given here. A pair of members is compared in the methods that have both. The methods disagree on it if two put it in opposite orders, each by more than any stated margin, and it's otherwise too close to tell if one is within that margin. Signs are counted likewise. A percentage is null where the mean size is within the margin. Agreement between methods doesn't show that they're right.", "quantities": [{"quantity": "its migration barrier in the easiest direction, in eV", "methods_and_checks": ["Plane-wave DFT, on the structures of each member's meta-GGA, which began from a learned potential's search. PBEsol and RPBE are single points. A migration barrier is the highest saddle of the lowest route found on which the defect advances without end, over the lowest form that has the same atoms, which needn't lie on that route. The faces are bare and relaxed, and are ideal cuts unless a note says otherwise. A plane's energy here is the mean of an ideal cut's two sides, so a single face of another plane can be lower. This method missed its lab check. The main method differed from 11 measured barriers of a metal's own adatom, on faces of Al, Cu, Ir, Rh and W, by 22% on average (9 too high), and gave no value for 1 more. Our limit for passing is 20%. Vacancies, formation energies and compounds' faces are unchecked."], "members": [{"member": "(001)", "note": "Its cell has 60 sites. Some of its structures, but not all, have moments on the slab's held underside, and their magnetism lowers them by up to 0.02 eV in r²SCAN. So that much of its energies' differences may not be the defect's own. In r²SCAN the Al adatom on (001) forms for under 0.15 eV, so in equilibrium this face wouldn't stay as it was cut. In r²SCAN the Zr adatom on (001) forms for under 0.15 eV, so in equilibrium this face wouldn't stay as it was cut.", "r²SCAN": 0.97, "PBEsol": 0.87, "RPBE": 0.86}, {"member": "(111)"}]}, {"quantity": "its activation energy in the easiest direction, with its effective formation from the bulk at the exact composition, in eV", "methods_and_checks": ["Plane-wave DFT, on the structures of each member's meta-GGA, which began from a learned potential's search. PBEsol and RPBE are single points. A migration barrier is the highest saddle of the lowest route found on which the defect advances without end, over the lowest form that has the same atoms, which needn't lie on that route. The faces are bare and relaxed, and are ideal cuts unless a note says otherwise. A plane's energy here is the mean of an ideal cut's two sides, so a single face of another plane can be lower. This method missed its lab check. The main method differed from 11 measured barriers of a metal's own adatom, on faces of Al, Cu, Ir, Rh and W, by 22% on average (9 too high), and gave no value for 1 more. Our limit for passing is 20%. Vacancies, formation energies and compounds' faces are unchecked."], "members": [{"member": "(001)", "note": "Its cell has 60 sites. Some of its structures, but not all, have moments on the slab's held underside, and their magnetism lowers them by up to 0.02 eV in r²SCAN. So that much of its energies' differences may not be the defect's own. In r²SCAN the Al adatom on (001) forms for under 0.15 eV, so in equilibrium this face wouldn't stay as it was cut. In r²SCAN the Zr adatom on (001) forms for under 0.15 eV, so in equilibrium this face wouldn't stay as it was cut.", "r²SCAN": 1.6, "PBEsol": 1.53, "RPBE": 1.44}, {"member": "(111)"}]}]}